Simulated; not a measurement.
{"formula": "WMo2Se6", "space_group": "P3m1", "property": "Pockels effect", "method": {"name": "r²SCAN perturbation theory for χ⁽²⁾, the Raman tensors and the Born charges, and r²SCAN+rVV10 finite displacements for the vibrations at Γ, in a clamped cell at 0 K and at low optical frequency", "program": "The DFT code, with our own scripts for combining those by Veithen, Gonze and Ghosez's formula", "known_error": "In our tests on three crystals whose gaps in r²SCAN are under 1.5 eV, CdSe's r was 0.9 times the measured one, GaAs's 1.4 times, and CuCl's had the wrong sign."}, "notes": ["r is in Voigt's notation, with x along a and z along c. Symmetry gives the entries that aren't listed, and all change sign in the inverted crystal.", "Each largest value is over all polarisations of the light and directions of the field. The field's sense, which isn't given, is the one that makes r positive, and its parts' signs follow that.", "A field E changes the refractive index n by −n³rE/2.", "The values leave out spin–orbit coupling."], "caution": "Some of these results are doubtful; see the notes after them.", "values": {"largest_r_pm_per_V": 0.14, "largest_n3r_pm_per_V": 7.84, "largest_n3r_over_the_permittivity_along_the_field_pm_per_V": 0.59, "of_the_largest_r": {"light_polarised": "at θ = 79° from z and φ = 30° from x", "field": "at θ = 86° from z and φ = 30° from x", "electrons_part_pm_per_V": 0.12, "ions_part_pm_per_V": 0.02, "clamped_permittivity_along_the_field": 15.2, "vibrations_that_give_most": [{"frequency_cm-1": 287, "part_pm_per_V": -0.04, "kinetic_energy": "62% on Mo and 38% on Se"}, {"frequency_cm-1": 287, "part_pm_per_V": 0.04, "kinetic_energy": "62% on Mo and 38% on Se"}, {"frequency_cm-1": 248, "part_pm_per_V": 0.03, "kinetic_energy": "54% on Se and 46% on W"}]}, "of_the_largest_n3r_over_the_permittivity": {"light_polarised": "at θ = 88° from z and φ = 30° from x", "field": "at θ = 39° from z and φ = 30° from x", "refractive_index": 3.862, "r_pm_per_V": 0.1, "electrons_part_pm_per_V": 0.08, "ions_part_pm_per_V": 0.02, "clamped_permittivity_along_the_field": 9.52, "vibrations_that_give_most": [{"frequency_cm-1": 287, "part_pm_per_V": -0.03, "kinetic_energy": "62% on Mo and 38% on Se"}, {"frequency_cm-1": 287, "part_pm_per_V": 0.02, "kinetic_energy": "62% on Mo and 38% on Se"}]}, "r_pm_per_V": {"r33": 0.14, "r22": 0.13, "r51": -0.03, "r13": -0.02}, "electrons_parts_pm_per_V": {"r33": 0.12, "r22": 0.11, "r51": -0.04, "r13": -0.01}, "ions_parts_pm_per_V": {"r33": 0.02, "r22": 0.03, "r51": 0.01, "r13": 0.0}, "refractive_indices_for_light_polarised": {"across c": 3.867, "along c": 2.388}}, "structure": {"cell": {"a": 3.303, "c": 20.275}, "sites": [["W", "1a", 0, 0, 0], ["Mo", "1a", 0, 0, 0.3535], ["Mo", "1b", "1/3", "2/3", 0.6765], ["Se", "1a", 0, 0, 0.5947], ["Se", "1a", 0, 0, 0.7583], ["Se", "1b", "1/3", "2/3", 0.0821], ["Se", "1b", "1/3", "2/3", 0.2718], ["Se", "1b", "1/3", "2/3", 0.4353], ["Se", "1b", "1/3", "2/3", 0.9179]], "relaxed_in": "r²SCAN+rVV10", "starting_structure": "a calculated one from the Alexandria database"}, "ground_state": {"method": "r²SCAN+rVV10", "program": "dft", "energy_above_hull_meV_per_atom": 9, "magnetic_order": "none"}, "notes_on_the_results": {"notes": ["The electrons' response keeps r²SCAN's own gap, which is about 1.3 eV on its k-mesh, though a mesh can miss the band edges. The cell is clamped, as above its acoustic resonances, so the part that a piezoelectric strain adds is left out.", "With the force constants stiffer by an assumed error of 0.06 eV/Å², the largest r would be about 0.14 pm/V. With them as much softer, it could change far more.", "The product n³r is largest for about the same light and field as r.", "The remaining notes are on the crystal's structure and ground state.", "In a separate calculation of its elastic constants at 0 K, a strain lowered the structure's energy, so it came out mechanically unstable. These values are for it undistorted.", "At its size, the gap in r²SCAN+rVV10 is typically 20 to 40% too narrow, by our tests, and can be under half the real one."]}, "run_times": {"this_property": ["r²SCAN DFPT Raman tensors and χ⁽²⁾ with their ground state (9 atoms, 98 k-points, 507-point k-mesh for the density and further k-points of its own for the field's response): 4.6 min on 16 vCPUs (AMD EPYC).", "r²SCAN+rVV10 finite-difference Γ-point phonons with their ground state (9 atoms, 144 k-points): 89 s on 16 vCPUs (AMD EPYC).", "r²SCAN DFPT permittivity and Born charges with their ground state (9 atoms, 144 k-points, further k-points of its own for the field's response): 29 s on 16 vCPUs (AMD EPYC).", "Together these used 1.8 vCPU-hours."]}}